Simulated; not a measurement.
{"formula": "Y2RuIr3Ga4", "space_group": "P-4m2", "property": "electric field gradients and quadrupole couplings", "method": {"name": "r²SCAN", "program": "dft", "known_error": "These runs use's own PAW data, which differ from the ground state's."}, "notes": ["The gradients are for atoms at rest. Vzz is the tensor's principal value of largest size. A coupling is the size of eQVzz/h, for the isotope's tabulated quadrupole moment Q (Stone, IAEA, INDC(NDS)-0833, 2021). A site's number counts its element's sites in the structure's order.", "Spin–orbit coupling is left out, which can move the gradients at and beside Ir. In our tests it moved some heavy elements' by next to nothing, and Bi's in Bi₂Se₃ by over half."], "caution": "Some of these results are doubtful; see the notes after them.", "values": {"sites": {"Y": {"Vzz_1e21_V_per_m2": -0.22, "asymmetry": 0.9}, "Ru": {"Vzz_1e21_V_per_m2": 13.2, "asymmetry": 0.0, "isotope": "101Ru", "quadrupole_coupling_size_MHz": 147, "highest_NQR_line_MHz": 44.2}, "Ir1": {"Vzz_1e21_V_per_m2": 38.3, "asymmetry": 0.0, "Vzz_axis": "along c", "isotope": "191Ir", "quadrupole_coupling_size_MHz": 755, "highest_NQR_line_MHz": 377}, "Ir2": {"Vzz_1e21_V_per_m2": -2.93, "asymmetry": 0.22, "Vzz_axis": "along c (towards a neighbouring Ga)", "isotope": "191Ir", "quadrupole_coupling_size_MHz": 57.9, "highest_NQR_line_MHz": 29.2}, "Ga1": {"Vzz_1e21_V_per_m2": -0.34, "asymmetry": 0.0, "isotope": "69Ga", "quadrupole_coupling_size_MHz": 1.41, "highest_NQR_line_MHz": 0.706}, "Ga2": {"Vzz_1e21_V_per_m2": -0.12, "asymmetry": 0.0, "isotope": "69Ga", "quadrupole_coupling_size_MHz": 0.481, "highest_NQR_line_MHz": 0.241}, "Ga3": {"Vzz_1e21_V_per_m2": -1.69, "asymmetry": 0.36, "isotope": "69Ga", "quadrupole_coupling_size_MHz": 6.99, "highest_NQR_line_MHz": 3.57}}}, "structure": {"cell": {"a": 4.298, "c": 9.763}, "sites": [["Y", "2g", 0, 0.5, 0.2272], ["Ru", "1a", 0, 0, 0], ["Ir", "1b", 0.5, 0.5, 0], ["Ir", "2g", 0, 0.5, 0.628], ["Ga", "1c", 0.5, 0.5, 0.5], ["Ga", "1d", 0, 0, 0.5], ["Ga", "2g", 0, 0.5, 0.8766]], "relaxed_in": "r²SCAN", "starting_structure": "a calculated one from the Alexandria database"}, "ground_state": {"method": "r²SCAN", "program": "dft", "energy_above_hull_meV_per_atom": 44, "magnetic_order": "none"}, "notes_on_the_results": {"notes": ["By Löwdin's projections in the DFT code, Ir1's d orbitals hold 8.13 electrons, and dxy + dx²−y² − (dxz + dyz)/2 − dz² is −0.14, with z along the axis of Vzz; Ir2's d orbitals hold 8.23 electrons, and dxy + dx²−y² − (dxz + dyz)/2 − dz² is 0.00, with z along the axis of Vzz. These counts move charge from anions to cations, so they compare only between sites with like neighbours, and to about 0.03 electron. A positive imbalance makes Vzz more positive, but uneven p orbitals, which aren't counted, often outweigh it.", "The gradient at Ir1 and Ir2 is less sure than the known error says.", "At Y, Ru, Ga1, Ga2 and Ga3, a coarser mesh of k-points may change the gradient by up to a quarter, or by 0.04 × 10²¹ V/m² where it is small.", "Where the asymmetry is near 1, Vzz's sign and axis say little."]}, "run_times": {"this_property": ["r²SCAN single point with electric field gradients (10 atoms, 2,250 k-points): 77 s on 4 vCPUs (Intel Xeon).", "r²SCAN single point with electric field gradients on a coarser k-mesh as a check (10 atoms, 1,024 k-points): 73 s on 4 vCPUs (Intel Xeon).", "r²SCAN single point (10 atoms, 486 k-points): 41 s on 4 vCPUs (AMD EPYC).", "Together these used 13 vCPU-minutes."]}}